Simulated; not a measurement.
{"material": "ZrO2, stress-free", "series": ["Fluorite oxides, in a cell of 32 formula units, stress-free: the host changes"], "method": "Plane-wave PAW DFT in our DFT code, with static nuclei, in a neutral periodic cell of 32 formula units, Zr32O64. Structures were searched with the learned potential PET-MAD, which also proposed the steps, and relaxed on r²SCAN+rVV10's forces at the k-point (¼, ¼, ¼). Values in r²SCAN, PBEsol and LDA are each relaxed again in that functional, on its own lattice, and HSE06's are single points on the r²SCAN+rVV10 structures. Energies, gaps and charges are taken on four k-points that include Γ, after a search for lower electronic states, which also tries spin in the main method, and in the others if the gap is narrow. A gap is between the last filled and the first empty level there, a defect's included. The smooth cutoff is centred at 570 eV, or 510 eV in HSE06. The cell's edges are free and its angles held. The polar phase's long axis is a, its polar and spacer layers alternate along b, and its polar axis is c. Space groups are those of the pure oxides. The starting state was tested for a plateau by relaxing its atoms further, towards 0.001 eV/Å, and then its cell if they moved, and any fall of over 0.5 meV per formula unit was kept. The reversed states and any minimum on a route weren't tested so. The RPA (with screening to 400 eV) is a single point on r²SCAN's orbitals, with the r²SCAN+rVV10 structures folded back to their small cells (4×4×4 k-points for 12 atoms). Coordinations are Hoppe's effective ones, with their weighted bond lengths. Uniform reversal is a climbing elastic band on which the rows of anions along c are held in step, as is the ions' net shift along a and b. The atoms are otherwise free. A barrier is its top over the starting state. That top wasn't tested for a second unstable direction, so a lower way may lie beside it. The polarisation is half the charge that a reversal moves along c, by Berry phases. Those phases, and the images' and the reversed state's energies, are at (¼, ¼, ¼). The steepest slope is the field along c at which the band's own path would run downhill throughout. Nothing is relaxed in a field, so it only estimates the intrinsic coercive field. Real films switch by nuclei and moving walls, at lower fields. The free path holds no atoms, and its barrier depends on the cell's size. It was searched with PET-MAD, on which its way between the saddles rests. The other methods have only the saddle that is highest in the main one.", "known_errors": ["The checks against measurements give mean differences, for r²SCAN+rVV10 unless another method is named. Our marks were set beforehand. A value's is in brackets, and changes between compositions or stresses have to be within 50% of their size, with 80% going the right way.", "The polarisation by the tetragonal route, against spontaneous ones inferred from Y-doped HfO2 films: 12% off on 3 values (mark 20%). This met our marks.", "That polarisation, against √3 times the remanent one of (111) HfO2 films with Ce, Y or Zr: 2.1 times as large on 5 values (mark 20%); the changes are 46% off; 2 of 2 go the right way. This missed our marks. A remanent value counts only the part of a film that is polar and switches.", "The steepest slope of a uniform reversal's energy against its polarisation, on the route where it's least, against the coercive fields along c of (111) HfO2 films with Ce, Y or Zr: 7.7 times as large on 5 values (mark 50%). This missed our marks. Films switch by nuclei and moving walls.", "Barriers have no measured values. Other dopants weren't checked, nor the effects of vacancies or strain.", "VASP's r²SCAN+rVV10 differs by 4% on 22 barriers (of 74 meV per formula unit on average).", "In undoped crystals, on 24 barriers (of 106 meV per formula unit on average), the differences from the RPA are 5% for r²SCAN+rVV10, 7% for r²SCAN, 5% for PBEsol, 9% for LDA and 12% for HSE06.", "The free path is searched twice, the second time harder, and the lower sound one is kept. ", "Our DFT code warns that the Berry phases' mesh is coarse, but 2×2×4 k-points changed 15 polarisations by 0.3% at most.", "Another quasi-random arrangement of the dopants changed 48 uniform barriers by 11% on average, and 37 meV per formula unit at most."], "doubts": ["Some of these results are doubtful; see the notes after them."], "starting_state": {"r²SCAN+rVV10": {"a_b_c_A": [5.271, 5.061, 5.083], "volume_per_cation_site_A3": 33.89, "by_element": {"Zr": {"coordination": 6.8, "bond_A": 2.147, "bader_charge_e": 2.69}, "O": {"coordination": 3.4, "bond_A": 2.145, "bader_charge_e": -1.35}}, "mean_anion_shifts_from_fluorite_A": {"tetragonal_along_a": 0.358, "polar_along_c": 0.288, "antipolar_along_c": 0.281}}, "gap_eV": {"r²SCAN+rVV10": 4.4, "HSE06": 5.52}}, "uniform_reversal": {"by the tetragonal structure": {"motion": "The threefold oxygens go back through their fluorite sites, and the same layers end polar.", "barrier_meV_per_formula_unit": {"r²SCAN+rVV10": 42.2, "r²SCAN": 40.8, "PBEsol": 41.5, "LDA": 39.0, "HSE06": 41.1, "RPA@r²SCAN": 45.6}, "polarisation_uC_per_cm2": {"r²SCAN+rVV10": 53.7, "r²SCAN": 51.7, "PBEsol": 54.5, "LDA": 56.4}, "steepest_slope_as_a_field_there_and_back_MV_per_cm": {"r²SCAN+rVV10": [10.9, 11.0], "r²SCAN": [10.5, 10.4], "PBEsol": [10.7, 10.8], "LDA": [11.1, 11.1]}, "reversed_state's_energy_meV_per_formula_unit": {"r²SCAN+rVV10": 0.0, "r²SCAN": 0.0, "PBEsol": 0.0, "LDA": 0.0}, "r²SCAN+rVV10": {"tetragonal_minimum": "yes", "anions'_mean_travel_against_the_cations_A": 0.576, "effective_charge_of_an_anion_over_that_travel_e": -1.97, "images": {"charge_switched_uC_per_cm2": [0.0, 7.4, 14.5, 21.7, 29.4, 40.0, 53.7, 67.4, 78.0, 85.7, 92.8, 99.8, 107.4], "energy_meV_per_formula_unit": [0.0, 7.0, 22.2, 36.8, 42.2, 34.6, 26.8, 34.6, 42.2, 36.8, 22.2, 7.0, 0.0], "largest_force_left_eV_per_A": 0.04}}, "top": {"r²SCAN+rVV10": {"a_b_c_A": [5.241, 5.089, 5.095], "volume_per_cation_site_A3": 33.97, "by_element": {"Zr": {"coordination": 6.3, "bond_A": 2.137, "bader_charge_e": 2.69}, "O": {"coordination": 3.2, "bond_A": 2.137, "bader_charge_e": -1.35}}, "mean_anion_shifts_from_fluorite_A": {"tetragonal_along_a": 0.305, "polar_along_c": -0.122, "antipolar_along_c": -0.087}}, "gap_eV": {"r²SCAN+rVV10": 4.67, "HSE06": 5.8}}}, "with the layers changing roles": {"motion": "The spacer layers turn polar as the polar ones turn into spacers. Halfway is the Pbcn structure, or the tetragonal one where the antipolar shift vanishes.", "barrier_meV_per_formula_unit": {"r²SCAN+rVV10": 109.1, "r²SCAN": 79.2, "PBEsol": 108.0, "HSE06": 59.5, "RPA@r²SCAN": 101.7}, "HSE06_along_the_band": {"about": "The r²SCAN+rVV10 top is image 6, where the start is 0. HSE06 was run on each inner image whose r²SCAN+rVV10 energy over the start is positive and exceeds 80% of HSE06's at that top, and its highest counts as its top. Its own path wasn't relaxed.", "energy_by_image_meV_per_formula_unit": {"2": 34.1, "3": 57.0, "4": 59.5, "5": 49.7, "6": 42.5, "7": 49.7, "8": 59.5, "9": 57.2, "10": 34.2}}, "another_way": "In r²SCAN+rVV10 this band keeps an antipolar shift halfway, as the Pbcn structure does. A second band to the same state, begun by the tetragonal structure, has a barrier of 42.2 meV per formula unit. So this route's other values aren't for the lowest way to that state.", "polarisation_uC_per_cm2": {"r²SCAN+rVV10": 53.7, "r²SCAN": 51.7, "PBEsol": 54.5, "LDA": 56.4}, "steepest_slope_as_a_field_there_and_back_MV_per_cm": {"r²SCAN+rVV10": [16.9, 17.0], "r²SCAN": [13.7, 13.8], "PBEsol": [16.6, 16.7]}, "reversed_state's_energy_meV_per_formula_unit": {"r²SCAN+rVV10": 0.0, "r²SCAN": 0.0, "PBEsol": 0.0, "LDA": 0.0}, "no_field": "In LDA the band takes another way, or is too irregular for one.", "antipolar_shift_near_halfway_A": {"r²SCAN+rVV10": 0.36, "r²SCAN": 0.38, "PBEsol": 0.35, "LDA": 0.01}, "r²SCAN+rVV10": {"anions'_mean_travel_against_the_cations_A": 0.576, "effective_charge_of_an_anion_over_that_travel_e": -1.97, "images": {"charge_switched_uC_per_cm2": [0.0, 11.0, 23.9, 35.0, 44.3, 52.4, 53.7, 54.9, 63.0, 72.1, 83.3, 96.3, 107.4], "energy_meV_per_formula_unit": [0.0, 12.9, 51.4, 88.6, 106.3, 108.9, 109.3, 108.9, 106.3, 88.9, 51.4, 12.9, 0.0], "largest_force_left_eV_per_A": 0.05}}, "top": {"r²SCAN+rVV10": {"a_b_c_A": [5.666, 5.002, 5.202], "volume_per_cation_site_A3": 36.85, "by_element": {"Zr": {"coordination": 5.8, "bond_A": 2.095, "bader_charge_e": 2.7}, "O": {"coordination": 2.9, "bond_A": 2.095, "bader_charge_e": -1.35}}, "mean_anion_shifts_from_fluorite_A": {"tetragonal_along_a": 0.552, "polar_along_c": 0.0, "antipolar_along_c": 0.356}}, "gap_eV": {"r²SCAN+rVV10": 5.06, "HSE06": 6.21}}}, "across the cation planes": {"motion": "The threefold oxygens go on through a plane of cations, by the Pbcm structure. That moves charge the opposite way to the other two routes.", "barrier_meV_per_formula_unit": {"r²SCAN+rVV10": 129.1, "r²SCAN": 142.4, "PBEsol": 134.8, "LDA": 130.7, "HSE06": 163.8, "RPA@r²SCAN": 144.0}, "polarisation_uC_per_cm2": {"r²SCAN+rVV10": 66.5, "r²SCAN": 67.8, "PBEsol": 66.2, "LDA": 66.1}, "steepest_slope_as_a_field_there_and_back_MV_per_cm": {"r²SCAN+rVV10": [13.6, 13.6], "r²SCAN": [14.5, 14.5], "PBEsol": [14.4, 14.4], "LDA": [14.3, 14.2]}, "reversed_state's_energy_meV_per_formula_unit": {"r²SCAN+rVV10": 0.0, "r²SCAN": 0.0, "PBEsol": 0.0, "LDA": 0.0}, "r²SCAN+rVV10": {"anions'_mean_travel_against_the_cations_A": 0.695, "effective_charge_of_an_anion_over_that_travel_e": -2.02, "images": {"charge_switched_uC_per_cm2": [0.0, 8.6, 19.3, 33.3, 49.4, 66.5, 83.5, 99.7, 113.6, 124.4, 132.9], "energy_meV_per_formula_unit": [0.0, 8.0, 33.0, 72.8, 112.4, 129.0, 112.4, 72.7, 32.9, 7.9, 0.0], "largest_force_left_eV_per_A": 0.03}}, "top": {"r²SCAN+rVV10": {"a_b_c_A": [5.299, 5.01, 4.975], "volume_per_cation_site_A3": 33.02, "by_element": {"Zr": {"coordination": 6.1, "bond_A": 2.126, "bader_charge_e": 2.68}, "O": {"coordination": 3.0, "bond_A": 2.112, "bader_charge_e": -1.34}}, "mean_anion_shifts_from_fluorite_A": {"tetragonal_along_a": 0.371, "polar_along_c": 0.622, "antipolar_along_c": 0.622}}, "gap_eV": {"r²SCAN+rVV10": 4.5, "HSE06": 5.52}}}}, "easiest_uniform_route": {"r²SCAN+rVV10": "by the tetragonal structure or with the layers changing roles (within 2 meV)", "note": "r²SCAN+rVV10 counts the second band with the layers changing roles. The other methods have only the first bands."}, "lowest_free_path_found": {"search": "PET-MAD relaxed 14 paths, towards 3 reversed states. The one that was kept, by its r²SCAN+rVV10 top, began as the route by the tetragonal structure, taken as a moving front. It has 2 high summits in PET-MAD, of which r²SCAN+rVV10 refined 2. No path began from the second, lower band with the layers changing roles, which might have led to a lower one.", "barrier_meV_per_formula_unit": {"r²SCAN+rVV10": 42.2, "r²SCAN": 40.8, "PBEsol": 41.6, "LDA": 38.3, "HSE06": 40.9}, "note": "Its rows of oxygen are in step at its top, as at a saddle of uniform reversal, though a single atom can lead the motion there.", "r²SCAN+rVV10": {"barrier_eV_per_cell": 1.35, "rows_of_oxygen_at_the_top": {"under a fifth of the way": 0, "on their way": 8, "over four fifths of the way": 0}}, "top": {"r²SCAN+rVV10": {"a_b_c_A": [5.242, 5.089, 5.096], "volume_per_cation_site_A3": 33.99, "by_element": {"Zr": {"coordination": 6.3, "bond_A": 2.137, "bader_charge_e": 2.69}, "O": {"coordination": 3.2, "bond_A": 2.137, "bader_charge_e": -1.35}}, "mean_anion_shifts_from_fluorite_A": {"tetragonal_along_a": 0.306, "polar_along_c": -0.125, "antipolar_along_c": -0.09}}, "gap_eV": {"r²SCAN+rVV10": 4.67, "HSE06": 5.81}}}, "r²SCAN+rVV10_structure_at_the_top_by_the_tetragonal_structure": {"cell_A": [[10.483, 0.0, 0.0], [0.0, 10.177, 0.0], [0.0, 0.0, 10.191]], "fractional_positions": {"Zr": "0.9938 0.0028 0.0269; 0.9938 0.0028 0.5269; 0.0062 0.2471 0.2769; 0.0062 0.2471 0.7769; 0.9938 0.5028 0.0269; 0.9938 0.5028 0.5269; 0.0062 0.7471 0.2769; 0.0062 0.7471 0.7769; 0.2562 0.0028 0.2769; 0.2562 0.0028 0.7769; 0.2438 0.2471 0.0269; 0.2438 0.2471 0.5269; 0.2562 0.5028 0.2769; 0.2562 0.5028 0.7769; 0.2438 0.7471 0.0269; 0.2438 0.7471 0.5269; 0.4938 0.0028 0.0269; 0.4938 0.0028 0.5269; 0.5062 0.2471 0.2769; 0.5062 0.2471 0.7769; 0.4938 0.5028 0.0269; 0.4938 0.5028 0.5269; 0.5062 0.7471 0.2769; 0.5062 0.7471 0.7769; 0.7562 0.0028 0.2769; 0.7562 0.0028 0.7769; 0.7438 0.2471 0.0269; 0.7438 0.2471 0.5269; 0.7562 0.5028 0.2769; 0.7562 0.5028 0.7769; 0.7438 0.7471 0.0269; 0.7438 0.7471 0.5269", "O": "0.1470 0.1173 0.1485; 0.1030 0.1173 0.3985; 0.1470 0.1173 0.6485; 0.1030 0.1173 0.8985; 0.0888 0.3619 0.1314; 0.1612 0.3620 0.3814; 0.0888 0.3619 0.6314; 0.1612 0.3620 0.8814; 0.1470 0.6173 0.1485; 0.1030 0.6173 0.3985; 0.1470 0.6173 0.6485; 0.1030 0.6173 0.8985; 0.0888 0.8619 0.1314; 0.1612 0.8620 0.3814; 0.0888 0.8620 0.6314; 0.1612 0.8620 0.8814; 0.3970 0.1328 0.1484; 0.3530 0.1328 0.3984; 0.3970 0.1328 0.6484; 0.3530 0.1328 0.8984; 0.3387 0.3881 0.1312; 0.4112 0.3881 0.3812; 0.3387 0.3881 0.6312; 0.4112 0.3881 0.8812; 0.3970 0.6328 0.1484; 0.3530 0.6328 0.3984; 0.3970 0.6328 0.6484; 0.3530 0.6328 0.8984; 0.3387 0.8881 0.1312; 0.4112 0.8881 0.3812; 0.3387 0.8881 0.6312; 0.4112 0.8881 0.8812; 0.6470 0.1173 0.1485; 0.6030 0.1173 0.3985; 0.6470 0.1173 0.6485; 0.6030 0.1173 0.8985; 0.5888 0.3620 0.1314; 0.6612 0.3620 0.3814; 0.5888 0.3620 0.6314; 0.6612 0.3620 0.8814; 0.6470 0.6173 0.1485; 0.6030 0.6173 0.3985; 0.6470 0.6173 0.6485; 0.6030 0.6173 0.8985; 0.5888 0.8620 0.1314; 0.6612 0.8620 0.3814; 0.5888 0.8620 0.6314; 0.6612 0.8620 0.8814; 0.8970 0.1327 0.1484; 0.8530 0.1328 0.3984; 0.8970 0.1327 0.6484; 0.8530 0.1328 0.8984; 0.8388 0.3881 0.1313; 0.9112 0.3881 0.3813; 0.8388 0.3881 0.6313; 0.9112 0.3881 0.8813; 0.8970 0.6327 0.1484; 0.8530 0.6328 0.3984; 0.8970 0.6327 0.6484; 0.8530 0.6328 0.8984; 0.8388 0.8881 0.1313; 0.9112 0.8881 0.3813; 0.8388 0.8881 0.6313; 0.9112 0.8881 0.8813"}}, "notes_on_the_results": {"doubts": ["In LDA the band with the layers changing roles doubles back, so its top (39.0 meV per formula unit) isn't counted as this route's barrier.", "In r²SCAN+rVV10 the band with the layers changing roles turns sharply at its highest image, which thus wasn't climbing when the band ended. So that barrier is only that image's height, and may be no saddle's."]}, "run_times": ["tighter r²SCAN+rVV10 relaxations of the phases in our DFT code, 4 runs (96 atoms): 43 to 56 s each on 8 vCPUs (AMD EPYC, Intel Xeon).", "one route's r²SCAN+rVV10 relaxations and elastic bands in our DFT code, with starts and steps from PET-MAD, 3 runs (96 atoms): 578 to 721 s each on 4 vCPUs (AMD EPYC).", "a search for paths with PET-MAD, and its r²SCAN+rVV10 saddles in our DFT code (96 atoms): 677 s on 8 vCPUs (AMD EPYC).", "a search for paths with PET-MAD, and its r²SCAN+rVV10 saddles in our DFT code (96 atoms): 899 s on 16 vCPUs (AMD EPYC).", "r²SCAN+rVV10 single points in our DFT code, with a search for lower electronic states and Bader charges (96 atoms): 902 s on 8 vCPUs (AMD EPYC).", "the phases, bands and saddle relaxed again in r²SCAN, in our DFT code, with steps from PET-MAD (96 atoms): 1,467 s on 4 vCPUs (AMD EPYC).", "tighter r²SCAN relaxations of the phases in our DFT code (96 atoms): 396 s on 8 vCPUs (AMD EPYC).", "r²SCAN single points in our DFT code, with a search for lower electronic states (96 atoms): 366 s on 8 vCPUs (AMD EPYC).", "the phases, bands and saddle relaxed again in PBEsol, in our DFT code, with steps from PET-MAD (96 atoms): 990 s on 4 vCPUs (AMD EPYC).", "tighter PBEsol relaxations of the phases in our DFT code (96 atoms): 162 s on 8 vCPUs (Intel Xeon).", "PBEsol single points in our DFT code, with a search for lower electronic states (96 atoms): 93 s on 8 vCPUs (AMD EPYC).", "the phases, bands and saddle relaxed again in LDA, in our DFT code, with steps from PET-MAD (96 atoms): 3,223 s on 4 vCPUs (AMD EPYC).", "tighter LDA relaxations of the phases in our DFT code (96 atoms): 167 s on 8 vCPUs (Intel Xeon).", "LDA single points in our DFT code, with a search for lower electronic states (96 atoms): 77 s on 8 vCPUs (AMD EPYC).", "HSE06 single points in our DFT code, with a search for lower electronic states (96 atoms): 64 s on one H200.", "single point with r²SCAN, then the RPA, in our DFT code, 6 runs (12 atoms): 16 to 24 s each on one H200.", "r²SCAN+rVV10 single points in our DFT code, with a search for lower electronic states and Berry phases (96 atoms): 1,021 s on 8 vCPUs (AMD EPYC).", "r²SCAN single points in our DFT code, with a search for lower electronic states and Berry phases (96 atoms): 963 s on 8 vCPUs (AMD EPYC).", "PBEsol single points in our DFT code, with a search for lower electronic states and Berry phases (96 atoms): 268 s on 8 vCPUs (AMD EPYC).", "LDA single points in our DFT code, with a search for lower electronic states and Berry phases (96 atoms): 478 s on 8 vCPUs (AMD EPYC).", "one route's r²SCAN+rVV10 relaxations and elastic bands in our DFT code, with starts and steps from PET-MAD (96 atoms): 910 s on 8 vCPUs (AMD EPYC).", "r²SCAN+rVV10 single points in our DFT code, with a search for lower electronic states (96 atoms): 75 s on 16 vCPUs (AMD EPYC).", "HSE06 single points in our DFT code, with a search for lower electronic states (96 atoms): 55 s on one H100."]}